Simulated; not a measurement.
{"series": "Ions by the loss of X from Mg(NHMe)X, in the gas", "what_changes": "the ligand X", "about": "These values are gathered from the members' own records, and the series may have further members that aren't given here. A pair of members is compared in the methods that have both. The methods disagree on it if two put it in opposite orders, each by more than any stated margin, and it's otherwise too close to tell if one is within that margin. Signs are counted likewise. A percentage is null where the mean size is within the margin. Agreement between methods doesn't show that they're right.", "quantities": [{"quantity": "the threshold at 0 K of dissociative attachment, with the electron on what is lost, in eV", "methods_and_checks": ["A threshold is the least energy that an electron has to bring for the parts at rest, with no barrier or resonance calculated, and a negative one means that the step gives out energy. Single points in PySCF, in a triple-zeta basis with diffuse functions (quadruple zeta for CCSD(T)), on ωB97X-D3(BJ) structures, with a shared spin–orbit shift and, unless the value is vertical, zero-point energy. A member may never have been made. Each ion has the lowest form that any start reached. Other isomers weren't searched for, and may lie lower. Thresholds of attachment aren't checked against measurements."], "members": [{"member": "e⁻ + MgCp(NHMe) → Mg(NHMe) + Cp⁻ (X = Cp)", "ωB97M-V": 1.84, "PBE0-D3(BJ)": 1.7, "r²SCAN-D4": 1.71, "B2GP-PLYP-D3(BJ)": 1.73, "CCSD(T)": 1.83}, {"member": "e⁻ + MgH(NHMe) → Mg(NHMe) + H⁻ (X = H)", "ωB97M-V": 2.33, "PBE0-D3(BJ)": 2.2, "r²SCAN-D4": 2.15, "B2GP-PLYP-D3(BJ)": 2.36, "CCSD(T)": 2.26}, {"member": "e⁻ + MgCl(NHMe) → Mg(NHMe) + Cl⁻ (X = Cl)", "ωB97M-V": 1.34, "PBE0-D3(BJ)": 1.18, "r²SCAN-D4": 1.19, "B2GP-PLYP-D3(BJ)": 1.26, "CCSD(T)": 1.33}, {"member": "e⁻ + Mg(NHMe)2 → Mg(NHMe) + NHMe⁻ (X = NHMe, methylamido)", "ωB97M-V": 2.84, "PBE0-D3(BJ)": 2.67, "r²SCAN-D4": 2.62, "B2GP-PLYP-D3(BJ)": 2.77, "CCSD(T)": 2.8}, {"member": "e⁻ + Mg(NHMe)(NEtMe) → Mg(NHMe) + NEtMe⁻ (X = NEtMe, ethylmethylamido)", "ωB97M-V": 2.43, "PBE0-D3(BJ)": 2.24, "r²SCAN-D4": 2.16, "B2GP-PLYP-D3(BJ)": 2.36, "CCSD(T)": 2.42}], "agreement": {"margin": 0.05, "all methods": {"on_each_member's_sign": {"agree": 5, "disagree": 0}, "on_each_pair's_order": {"agree": 9, "disagree": 0, "too_close_to_tell": 1}}, "PBE0-D3(BJ) against ωB97M-V": {"on_each_member's_sign": {"agree": 5, "disagree": 0}, "on_each_pair's_order": {"agree": 9, "disagree": 0, "too_close_to_tell": 1}, "mean_difference": -0.158, "mean_absolute_difference_as_percent_of_the_mean_size": 7.3, "mean_absolute_difference_in_changes_between_members_as_percent_of_their_mean_size": 4.2}, "r²SCAN-D4 against ωB97M-V": {"on_each_member's_sign": {"agree": 5, "disagree": 0}, "on_each_pair's_order": {"agree": 9, "disagree": 0, "too_close_to_tell": 1}, "mean_difference": -0.19, "mean_absolute_difference_as_percent_of_the_mean_size": 8.8, "mean_absolute_difference_in_changes_between_members_as_percent_of_their_mean_size": 9.7}, "B2GP-PLYP-D3(BJ) against ωB97M-V": {"on_each_member's_sign": {"agree": 5, "disagree": 0}, "on_each_pair's_order": {"agree": 9, "disagree": 0, "too_close_to_tell": 1}, "mean_difference": -0.06, "mean_absolute_difference_as_percent_of_the_mean_size": 3.3, "mean_absolute_difference_in_changes_between_members_as_percent_of_their_mean_size": 8.1}, "CCSD(T) against ωB97M-V": {"on_each_member's_sign": {"agree": 5, "disagree": 0}, "on_each_pair's_order": {"agree": 10, "disagree": 0}, "mean_difference": -0.028, "mean_absolute_difference_as_percent_of_the_mean_size": 1.3, "mean_absolute_difference_in_changes_between_members_as_percent_of_their_mean_size": 4.2}}}, {"quantity": "the threshold at 0 K of dissociative ionisation, in eV", "methods_and_checks": ["A threshold is the least energy that an electron has to bring for the parts at rest, with no barrier or resonance calculated, and a negative one means that the step gives out energy. Single points in PySCF, in a triple-zeta basis with diffuse functions (quadruple zeta for CCSD(T)), on ωB97X-D3(BJ) structures, with a shared spin–orbit shift and, unless the value is vertical, zero-point energy. A member may never have been made. Each ion has the lowest form that any start reached. Other isomers weren't searched for, and may lie lower. The check that follows covers only the members that are marked as within it. On 16 measured thresholds of dissociative ionisation (of halomethanes, three hydrides and three carbonyls), ωB97M-V is off by a mean of 0.25 eV (2.1%), which passes the limit of 3% that was set beforehand, as do its trends."], "members": [{"member": "e⁻ + MgCp(NHMe) → Mg(NHMe)⁺ + Cp + 2 e⁻ (X = Cp)", "ωB97M-V": 10.54, "PBE0-D3(BJ)": 10.55, "r²SCAN-D4": 10.51, "B2GP-PLYP-D3(BJ)": 10.59, "CCSD(T)": 10.65}, {"member": "e⁻ + MgH(NHMe) → Mg(NHMe)⁺ + H + 2 e⁻ (X = H)", "ωB97M-V": 10.0, "PBE0-D3(BJ)": 9.9, "r²SCAN-D4": 9.94, "B2GP-PLYP-D3(BJ)": 9.88, "CCSD(T)": 9.98}, {"member": "e⁻ + MgCl(NHMe) → Mg(NHMe)⁺ + Cl + 2 e⁻ (X = Cl)", "ωB97M-V": 11.84, "PBE0-D3(BJ)": 11.82, "r²SCAN-D4": 11.88, "B2GP-PLYP-D3(BJ)": 11.79, "CCSD(T)": 11.85}, {"member": "e⁻ + Mg(NHMe)2 → Mg(NHMe)⁺ + NHMe + 2 e⁻ (X = NHMe, methylamido)", "ωB97M-V": 10.14, "PBE0-D3(BJ)": 10.05, "r²SCAN-D4": 9.98, "B2GP-PLYP-D3(BJ)": 10.15, "CCSD(T)": 10.24}, {"member": "e⁻ + Mg(NHMe)(NEtMe) → Mg(NHMe)⁺ + NEtMe + 2 e⁻ (X = NEtMe, ethylmethylamido)", "ωB97M-V": 9.91, "PBE0-D3(BJ)": 9.85, "r²SCAN-D4": 9.78, "B2GP-PLYP-D3(BJ)": 9.95, "CCSD(T)": 10.05}], "agreement": {"margin": 0.05, "all methods": {"on_each_member's_sign": {"agree": 5, "disagree": 0}, "on_each_pair's_order": {"agree": 8, "disagree": 1, "too_close_to_tell": 1}}, "PBE0-D3(BJ) against ωB97M-V": {"on_each_member's_sign": {"agree": 5, "disagree": 0}, "on_each_pair's_order": {"agree": 9, "disagree": 0, "too_close_to_tell": 1}, "mean_difference": -0.052, "mean_absolute_difference_as_percent_of_the_mean_size": 0.5, "mean_absolute_difference_in_changes_between_members_as_percent_of_their_mean_size": 6.6}, "r²SCAN-D4 against ωB97M-V": {"on_each_member's_sign": {"agree": 5, "disagree": 0}, "on_each_pair's_order": {"agree": 9, "disagree": 0, "too_close_to_tell": 1}, "mean_difference": -0.068, "mean_absolute_difference_as_percent_of_the_mean_size": 0.8, "mean_absolute_difference_in_changes_between_members_as_percent_of_their_mean_size": 11.4}, "B2GP-PLYP-D3(BJ) against ωB97M-V": {"on_each_member's_sign": {"agree": 5, "disagree": 0}, "on_each_pair's_order": {"agree": 9, "disagree": 1}, "mean_difference": -0.014, "mean_absolute_difference_as_percent_of_the_mean_size": 0.5, "mean_absolute_difference_in_changes_between_members_as_percent_of_their_mean_size": 9.8}, "CCSD(T) against ωB97M-V": {"on_each_member's_sign": {"agree": 5, "disagree": 0}, "on_each_pair's_order": {"agree": 9, "disagree": 1}, "mean_difference": 0.068, "mean_absolute_difference_as_percent_of_the_mean_size": 0.7, "mean_absolute_difference_in_changes_between_members_as_percent_of_their_mean_size": 9.5}}}, {"quantity": "the threshold at 0 K of dissociative attachment, with the electron on what remains, in eV", "methods_and_checks": ["A threshold is the least energy that an electron has to bring for the parts at rest, with no barrier or resonance calculated, and a negative one means that the step gives out energy. Single points in PySCF, in a triple-zeta basis with diffuse functions (quadruple zeta for CCSD(T)), on ωB97X-D3(BJ) structures, with a shared spin–orbit shift and, unless the value is vertical, zero-point energy. A member may never have been made. Each ion has the lowest form that any start reached. Other isomers weren't searched for, and may lie lower. Thresholds of attachment aren't checked against measurements."], "members": [{"member": "e⁻ + MgCp(NHMe) → Mg(NHMe)⁻ + Cp (X = Cp)", "ωB97M-V": 2.51, "PBE0-D3(BJ)": 2.4, "r²SCAN-D4": 2.44, "B2GP-PLYP-D3(BJ)": 2.59, "CCSD(T)": 2.53}, {"member": "e⁻ + MgH(NHMe) → Mg(NHMe)⁻ + H (X = H)", "ωB97M-V": 1.97, "PBE0-D3(BJ)": 1.75, "r²SCAN-D4": 1.87, "B2GP-PLYP-D3(BJ)": 1.88, "CCSD(T)": 1.87}, {"member": "e⁻ + MgCl(NHMe) → Mg(NHMe)⁻ + Cl (X = Cl)", "ωB97M-V": 3.81, "PBE0-D3(BJ)": 3.67, "r²SCAN-D4": 3.81, "B2GP-PLYP-D3(BJ)": 3.79, "CCSD(T)": 3.73}, {"member": "e⁻ + Mg(NHMe)2 → Mg(NHMe)⁻ + NHMe (X = NHMe, methylamido)", "ωB97M-V": 2.11, "PBE0-D3(BJ)": 1.91, "r²SCAN-D4": 1.91, "B2GP-PLYP-D3(BJ)": 2.15, "CCSD(T)": 2.12}, {"member": "e⁻ + Mg(NHMe)(NEtMe) → Mg(NHMe)⁻ + NEtMe (X = NEtMe, ethylmethylamido)", "ωB97M-V": 1.88, "PBE0-D3(BJ)": 1.71, "r²SCAN-D4": 1.71, "B2GP-PLYP-D3(BJ)": 1.95, "CCSD(T)": 1.94}], "agreement": {"margin": 0.05, "all methods": {"on_each_member's_sign": {"agree": 5, "disagree": 0}, "on_each_pair's_order": {"agree": 8, "disagree": 1, "too_close_to_tell": 1}}, "PBE0-D3(BJ) against ωB97M-V": {"on_each_member's_sign": {"agree": 5, "disagree": 0}, "on_each_pair's_order": {"agree": 9, "disagree": 0, "too_close_to_tell": 1}, "mean_difference": -0.168, "mean_absolute_difference_as_percent_of_the_mean_size": 6.8, "mean_absolute_difference_in_changes_between_members_as_percent_of_their_mean_size": 6.4}, "r²SCAN-D4 against ωB97M-V": {"on_each_member's_sign": {"agree": 5, "disagree": 0}, "on_each_pair's_order": {"agree": 9, "disagree": 0, "too_close_to_tell": 1}, "mean_difference": -0.108, "mean_absolute_difference_as_percent_of_the_mean_size": 4.4, "mean_absolute_difference_in_changes_between_members_as_percent_of_their_mean_size": 11.4}, "B2GP-PLYP-D3(BJ) against ωB97M-V": {"on_each_member's_sign": {"agree": 5, "disagree": 0}, "on_each_pair's_order": {"agree": 9, "disagree": 1}, "mean_difference": 0.016, "mean_absolute_difference_as_percent_of_the_mean_size": 2.4, "mean_absolute_difference_in_changes_between_members_as_percent_of_their_mean_size": 9.8}, "CCSD(T) against ωB97M-V": {"on_each_member's_sign": {"agree": 5, "disagree": 0}, "on_each_pair's_order": {"agree": 9, "disagree": 1}, "mean_difference": -0.018, "mean_absolute_difference_as_percent_of_the_mean_size": 2.2, "mean_absolute_difference_in_changes_between_members_as_percent_of_their_mean_size": 9.5}}}]}